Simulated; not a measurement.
{"formula": "Fe2P2O7", "space_group": "C2/m", "property": "magnetic ground state among collinear orders", "method": {"name": "r²SCAN+U (U = 2.5 eV on Fe)", "program": "dft", "known_error": "On oxides and halides with a U in our tests, it told rightly whether a magnet has a net moment or is an antiferromagnet in 158 of 184, missed measured ordered moments by 0.3 μB on average, and gave an order to 10 of 11 that really have none. Its competing phases and elements may have used any of our builds. Put on one zero, their energies agreed within 0.13 meV per atom in nine of ten, but about one magnetic run in fifty ended in another state."}, "notes": ["The moments are spins alone, and a site's is that within a sphere whose radius is about 0.4 of its atom's shortest bond.", "A label such as O2 counts that element's sites, in the structure's order.", "A measured crystal that otherwise matches it is reported with a distortion to a lower symmetry, which the calculated one lacks.", "In our tests on oxides, the gap in r²SCAN with a U missed measured ones by 0.5 eV on average, and was about as often too wide as too narrow."], "caution": "Some of these results are doubtful; see the notes after them.", "values": {"magnetic_order": "antiferromagnetic", "kind_of_order_is_decided_in_this_method": true, "net_moment_μB_per_formula_unit": 0.0, "site_moments_μB": {"Fe": [3.48, -3.48], "O2": [0.04, -0.04], "O3": [0.04, -0.04, 0.0]}, "list_of_orders": [{"order": "spins opposed in none of the Fe–Fe pairs at 3.30 Å, none at 3.45 Å and all at 4.45 Å", "energy_meV_per_magnetic_atom": -2.0}, {"order": "the ground state's order (spins opposed in none of the Fe–Fe pairs at 3.30 Å, half at 3.45 Å and all at 4.45 Å)", "energy_meV_per_magnetic_atom": -1.9}, {"order": "spins opposed in none of the Fe–Fe pairs at 3.30 Å, half at 3.45 Å and none at 4.45 Å", "energy_meV_per_magnetic_atom": -1.8}, {"order": "spins opposed in all of the Fe–Fe pairs at 3.30 Å, none at 3.45 Å and none at 4.45 Å", "energy_meV_per_magnetic_atom": -1.2}, {"order": "parallel spins", "energy_meV_per_magnetic_atom": 0}]}, "structure": {"cell": {"a": 6.621, "b": 8.561, "c": 4.449, "beta": 103.97}, "sites": [["Fe", "4g", 0, 0.3075, 0], ["P", "4i", 0.2153, 0, 0.4067], ["O", "2c", 0, 0, 0.5], ["O", "4i", 0.3769, 0, 0.7149], ["O", "8j", 0.2219, 0.1477, 0.2184]], "relaxed_in": "r²SCAN+U (U = 2.5 eV on Fe)", "starting_structure": "a guess, made by putting other elements into another crystal's structure, and relaxing or resizing it with learned potentials"}, "ground_state": {"method": "r²SCAN+U", "program": "dft", "energy_above_hull_meV_per_atom": 8}, "notes_on_the_results": {"notes": ["By their coarse meshes of k-points, the list's energies can be several meV off.", "The crystal lies 8 meV per atom above another structure of this formula, a measured one (COD 4000291) in space group P2_1/c.", "Spins are parallel out to 3.30 Å, and opposed in half of the Fe–Fe pairs at 3.45 Å and in all at 4.45 Å. The spins form (1 1 −1) layers 1.4 to 2.3 Å apart, two up and two down.", "This is the lowest state found from 13 collinear starts. The list's distances and energies, per Fe, are from rougher runs with fewer k-points, on the structure relaxed from parallel spins. With the full k-points, and relaxed only where that promised a gain, this state lies 1.9 meV per Fe below parallel spins. Relaxing this order promised next to no gain, so its structure is the one to which the parallel start relaxed. The list leaves out further states, from −0.8 up.", "The electrons with a U may settle in several states, and this is the lowest that a search found in this cell."]}}